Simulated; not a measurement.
{"property": "formation energy and charge levels of a defect in a 2D semiconductor or insulator", "host": "monolayer WSe₂ (2H)", "formula": "WSe2", "defect": "Mg on a site of Se", "symbol": "Mg_Se", "series": ["Atoms on a site of Se, in monolayer WSe₂, with what is put in changing", "Monolayers with Mg on the site of an anion, with the host changing"], "method": "Plane-wave PAW DFT in our DFT code, on a free-standing monolayer that repeats only in its plane, with no symmetry and no vibrations. r²SCAN+rVV10 made 87 rough relaxations in a cell of 48 sites at one k-point, from different sites, remade bonds, random moves and net spins, and from the lowest neutral shapes among 120 relaxations in the learned potential PET-MAD and in another. r²SCAN+rVV10 relaxed the lowest few at each charge in the main cell of 108 sites at Γ, and HSE06, which has no dispersion here, relaxed the lowest few of those, and each charge's shape at the next. r²SCAN+rVV10 also tried HSE06's lowest. rev-vdW-DF2 relaxed only r²SCAN+rVV10's lowest, or failing that HSE06's. Each of these three functionals has its own lattice, which is held. Forces were brought under 0.025 eV/Å. The charges from −2 to +2 were tried. The screened hybrid is a single point on HSE06's structure. It is r²SCAN with a share of exact exchange that follows the sheet's calculated screening, from 6% at short range to 100% at long range. Spin–orbit coupling is only in the values that name it, which are single points with any moment along the normal. Each listed charge's lowest state in the main cell was tested by our DFT code's search for lower electronic states. A charged cell is corrected to a lone defect by our own form of the dielectric-slab correction (after Komsa and others, Phys. Rev. X 4, 031044), with r²SCAN+rVV10's static polarisabilities and the far atoms' potentials.", "lab_check_and_known_error": "This kind missed its lab check for levels, sites and ionisation energies, and passed it for the type of doping. The levels were measured by tunnelling in Mo and W dichalcogenides on substrates, while these sheets are free, and are themselves uncertain by 0.1 to 0.35 eV. With spin–orbit shifts added, HSE06's one-electron levels missed 21 measured depths by 0.30 eV on average (14% of the gap, against a mark of 10%), mostly by being shallower, and ordered 87% of clearly different pairs rightly. Its charge transition levels missed 12 by 0.29 eV (15%), the screened hybrid's by 0.27 (14%), and both ordered only 55% rightly. HSE06 had the measured type of doping in 24 of 26 cases, and the site, shape or spin in 10 of 14, some of them measured on thicker crystals, and two hosts' ionisation energies missed by 3% on average. Before doubtful measurements were set aside those were 25 of 29, 10 of 15 and, for three hosts, 6%. No formation energy was checked against a measurement. In r²SCAN+rVV10, and mostly in Mo and W dichalcogenides, a cell about twice as large moved formation energies and levels by 0.02 eV on average (under 1% of the mean energy or gap), though a shallow carrier's can move by 0.2. In that functional VASP repeated 49 formation energies to 0.02 eV on average (0.7% of their mean size), and 99 levels to under 0.01 eV (0.3% of the gap). In 59 cases from across this kind, a search with three times the starts found an HSE06 state that was over 0.1 eV lower (4% of a typical gap) at 10 of 195 charges, by up to 0.85 eV, though at none in a Mo or W dichalcogenide.", "definitions": "A defect counts as named while its guests stay near their sites and no other atom leaves its own by most of a bond. Other defects of the same atoms, such as swaps, weren't searched in full. Charge transition levels are thermodynamic, between the lowest shapes and spins found at each charge, and include the weakly screened energy of charging a sheet in vacuum. Of the band gaps, only the screened hybrid's and G₀W₀'s have that energy too, so a level just beyond another method's edge (a negative depth) can be inside a free sheet's gap. The screened hybrid's depths can be a few tenths of an eV too large, as its gap is mostly wider than G₀W₀'s and lacks spin–orbit coupling. A substrate or a dielectric would narrow the gap, and make donors and acceptors shallower. A carrier spreads over the cell if its mean weight on the outer half of the atoms is over 60% of that on all. A charge that is only such a carrier isn't counted, and a method that doesn't hold a charge has no value for its levels. A defect that is positive at mid-gap acts as a donor, and one that is negative as an acceptor, while a neutral one may still be a deep trap. There two charges are given where a level lies within 0.1 eV, and a neutral defect's spread carrier counts as given up. The screening length is 2π times the in-plane polarisability. One-electron levels are Kohn–Sham eigenvalues above that method's valence band, aligned by the far atoms with no charge correction. They're among the ten bands on either side of the last filled one, less those that spread over the cell. Without spin or spin–orbit coupling each holds two electrons. HSE06's solid reservoirs have r²SCAN+rVV10's cells, which are scaled to its own minimum unless they hold layers, chains or molecules. In a limit that is rich in one of the host's elements, the monolayer sets the other's, and no further compound is considered. A method in which the monolayer is unstable against its elements has no such limits. Heights count from the bent sheet, and nearest atoms are in Å from the defect's middle, with z along the normal. Moments are Hirshfeld's. A small v is a vacancy.", "notes": ["In HSE06 the level to the charge +2 lies well inside the valence band, and isn't listed.", "In HSE06 the level to the charge -2 lies well inside the conduction band, and isn't listed."], "host_values": {"lattice_constants_Å": {"HSE06": [3.287], "r²SCAN+rVV10": [3.299], "rev-vdW-DF2": [3.304]}, "bonds_in_HSE06_Å": {"W–Se": [2.52]}, "band_gap_eV": {"HSE06": 2.08, "screened hybrid": 2.58, "r²SCAN+rVV10": 1.7, "rev-vdW-DF2": 1.6, "r²SCAN+rVV10 with spin–orbit coupling": 1.41, "G₀W₀ from r²SCAN, on HSE06's structure": 2.35}, "valence_band_from_the_vacuum_eV": {"HSE06": -5.47, "screened hybrid": -5.77, "r²SCAN+rVV10": -5.34, "rev-vdW-DF2": -5.31, "r²SCAN+rVV10 with spin–orbit coupling": -5.09}, "static_screening_length_in_r²SCAN+rVV10_Å": 44.1, "formation_energy_eV_per_formula_unit": {"HSE06": -1.94, "r²SCAN+rVV10": -1.62, "rev-vdW-DF2": -1.48}}, "formation_energy_when_neutral_eV": {"from hcp Mg and solid Se (P3_121)": {"HSE06": 3.2, "r²SCAN+rVV10": 3.22, "rev-vdW-DF2": 3.08}, "on the two limits": "They are lower bounds, since a guest's own compounds with the host's elements may form first, which can raise them by several eV.", "W-rich, with Mg from hcp Mg": {"HSE06": 2.23, "r²SCAN+rVV10": 2.41, "rev-vdW-DF2": 2.34}, "Se-rich, with Mg from hcp Mg": {"HSE06": 3.2, "r²SCAN+rVV10": 3.22, "rev-vdW-DF2": 3.08}}, "charge_with_the_Fermi_level_at_mid_gap": {"HSE06": "0", "screened hybrid": "0", "r²SCAN+rVV10": "0", "rev-vdW-DF2": "0"}, "charges_stable_within_the_gap": {"HSE06": [1, 0, -1], "screened hybrid": [1, 0, -1]}, "charge_transition_levels": [{"transition": "(+1/0)", "from_the_vacuum_eV": {"HSE06": -5.04, "screened hybrid": -5.05, "r²SCAN+rVV10": -5.04, "rev-vdW-DF2": -5.0, "r²SCAN+rVV10 with spin–orbit coupling": -5.0}, "above_the_valence_band_eV": {"HSE06": 0.43, "screened hybrid": 0.72, "r²SCAN+rVV10": 0.3, "rev-vdW-DF2": 0.31, "r²SCAN+rVV10 with spin–orbit coupling": 0.09}, "below_the_conduction_band_eV": {"HSE06": 1.64, "screened hybrid": 1.86, "r²SCAN+rVV10": 1.4, "rev-vdW-DF2": 1.28, "r²SCAN+rVV10 with spin–orbit coupling": 1.33}}, {"transition": "(0/-1)", "from_the_vacuum_eV": {"HSE06": -3.8, "screened hybrid": -3.82, "r²SCAN+rVV10": -3.86, "rev-vdW-DF2": -3.98, "r²SCAN+rVV10 with spin–orbit coupling": -3.86}, "above_the_valence_band_eV": {"HSE06": 1.68, "screened hybrid": 1.95, "r²SCAN+rVV10": 1.48, "rev-vdW-DF2": 1.33, "r²SCAN+rVV10 with spin–orbit coupling": 1.23}, "below_the_conduction_band_eV": {"HSE06": 0.4, "screened hybrid": 0.63, "r²SCAN+rVV10": 0.22, "rev-vdW-DF2": 0.27, "r²SCAN+rVV10 with spin–orbit coupling": 0.18}}], "agreement_of_the_methods": "HSE06, r²SCAN+rVV10 and rev-vdW-DF2 agree on the sign of the formation energy from the elements, and span 0.14 eV, or 4% of the largest. HSE06, screened hybrid, r²SCAN+rVV10 and rev-vdW-DF2 agree on its charge at mid-gap. From the vacuum, the 4 functionals' (+1/0) levels span 0.05 eV, or 2% of HSE06's gap. From the vacuum, the 4 functionals' (0/-1) levels span 0.18 eV, or 9% of HSE06's gap.", "states": [{"charge": 1, "method": "HSE06", "net_spin_μB": 1, "structure": "One Mg lies 0.44 Å outwards and 0.39 Å sideways from a site of Se, with 3 W at 2.79 (×2) and 3.02 Å and 2 Se at 2.90 Å.", "largest_moments_μB": ["W 0.42", "W 0.41", "W -0.06"], "Bader_charges_e": ["Mg +1.51"], "one_electron_levels_in_the_gap_eV": {"HSE06": ["0.18: up, filled, 64% on W, 30% on Se, 6% on Mg", "1.21: up, empty, 62% on W, 27% on Se, 11% on Mg", "1.62: up, empty, 46% on Mg, 30% on W, 24% on Se", "1.25: down, empty, 64% on W, 28% on Se, 8% on Mg", "1.34: down, empty, 64% on W, 28% on Se, 8% on Mg", "1.64: down, empty, 47% on Mg, 29% on W, 24% on Se"], "r²SCAN+rVV10 with spin–orbit coupling": ["0.04: filled", "0.62: empty", "0.65: empty", "0.77: empty", "1.10 (×2): empty"]}, "charge_correction_eV": 0.82, "nearest_atoms": ["Mg 0.00 0.00 2.04", "W 1.87 1.07 -0.08", "W 0.40 -1.69 -0.15", "W -1.27 1.19 -0.15", "Se -2.86 0.21 1.61", "Se -1.25 -2.58 1.61", "Se 1.90 2.96 1.62", "Se 3.52 0.16 1.62", "Se -1.28 3.01 1.61", "Se 1.97 -2.62 1.61", "Se 0.32 0.18 -1.82"], "next_states_found": [{"higher_by_eV": {"HSE06": 0.0}, "net_spin_μB": 1, "structure": "One Mg lies 0.44 Å outwards and 0.29 Å sideways from a site of Se, with 3 W at 2.76, 2.89 and 2.92 Å and 2 Se at 2.99 and 3.05 Å."}]}, {"charge": 0, "method": "HSE06", "net_spin_μB": 2, "structure": "One Mg lies 0.33 Å outwards from a site of Se, with 3 W at 2.79 Å.", "largest_moments_μB": ["W 0.54", "W 0.54", "W 0.54", "Mg 0.10"], "Bader_charges_e": ["Mg +1.47"], "one_electron_levels_in_the_gap_eV": {"HSE06": ["0.36 (×2): up, filled, 63% on W, 29% on Se, 8% on Mg", "1.84: up, empty, 47% on Mg, 27% on W, 26% on Se", "1.64 (×2): down, empty, 63% on W, 27% on Se, 10% on Mg", "1.91: down, empty, 45% on Mg, 30% on W, 26% on Se"], "r²SCAN+rVV10 with spin–orbit coupling": ["0.21: filled", "0.27: filled", "0.96: empty", "1.06: empty", "1.28: empty", "1.33: empty"]}, "nearest_atoms": ["Mg 0.00 0.00 1.92", "W 0.00 -1.89 -0.12", "W -1.64 0.95 -0.12", "W 1.64 0.95 -0.12", "Se -1.61 2.79 1.61", "Se 1.61 -2.79 1.61", "Se 3.22 -0.01 1.61", "Se 1.60 2.79 1.61", "Se -3.23 -0.01 1.61", "Se -1.62 -2.79 1.61", "Se 0.00 0.00 -1.77"], "next_states_found": [{"higher_by_eV": {"HSE06": 0.13}, "net_spin_μB": 0, "structure": "One Mg lies 0.35 Å outwards and 0.24 Å sideways from a site of Se, with 3 W at 2.71 and 2.83 (×2) Å and 2 Se at 3.06 Å."}, {"higher_by_eV": {"HSE06": 0.15}, "net_spin_μB": 0, "structure": "One Mg lies 0.34 Å outwards from a site of Se, with 3 W at 2.79 Å. Its moments are opposed (a broken-symmetry state), so this isn't a true gap between multiplets."}]}, {"charge": -1, "method": "HSE06", "net_spin_μB": 1, "structure": "One Mg lies 0.24 Å outwards and 0.09 Å sideways from a site of Se, with 3 W at 2.72 and 2.75 (×2) Å.", "largest_moments_μB": ["W 0.45", "W 0.42", "W -0.10", "Mg 0.05"], "Bader_charges_e": ["Mg +1.46"], "one_electron_levels_in_the_gap_eV": {"HSE06": ["0.76: up, filled, 63% on W, 28% on Se, 9% on Mg", "0.82: up, filled, 63% on W, 26% on Se, 10% on Mg", "0.99: down, filled, 63% on W, 26% on Se, 10% on Mg", "1.92: down, empty, 64% on W, 27% on Se, 9% on Mg"], "r²SCAN+rVV10 with spin–orbit coupling": ["0.58: filled", "0.67: filled", "0.75: filled", "1.28: empty"]}, "charge_correction_eV": 0.68, "nearest_atoms": ["Mg 0.00 0.00 1.85", "W 1.61 1.09 -0.10", "W -1.60 1.10 -0.10", "W 0.01 -1.87 -0.12", "Se -1.60 -2.73 1.62", "Se 1.62 -2.74 1.62", "Se -3.18 0.09 1.61", "Se 3.20 0.09 1.61", "Se 1.60 2.92 1.63", "Se -1.59 2.92 1.63", "Se 0.01 0.08 -1.73"], "next_states_found": [{"higher_by_eV": {"HSE06": 0.22}, "net_spin_μB": 3, "structure": "One Mg lies 0.62 Å outwards from a site of Se, with 3 W at 2.99 Å."}, {"higher_by_eV": {"HSE06": 0.32}, "net_spin_μB": 1, "structure": "One Mg lies 0.61 Å outwards from a site of Se, with 3 W at 2.98 Å. Its moments are opposed (a broken-symmetry state), so this isn't a true gap between multiplets."}]}], "lowest_neutral_shapes_of_the_search": [{"method": "r²SCAN+rVV10, roughly, in the small cell", "above_the_lowest_eV": 0.0, "net_spin_μB": 2, "structure": "One Mg lies 0.33 Å outwards from a site of Se, with 3 W at 2.79 (×2) and 2.80 Å."}, {"method": "r²SCAN+rVV10, roughly, in the small cell", "above_the_lowest_eV": 0.08, "net_spin_μB": 0, "structure": "One Mg lies 0.35 Å outwards and 0.24 Å sideways from a site of Se, with 3 W at 2.72 and 2.83 (×2) Å and 2 Se at 3.08 Å."}, {"method": "r²SCAN+rVV10, roughly, in the small cell", "above_the_lowest_eV": 0.11, "net_spin_μB": 0, "structure": "One Mg lies 0.34 Å outwards and 0.37 Å sideways from a site of Se, with 3 W at 2.74, 2.76 and 2.89 Å and 2 Se at 2.91 Å."}], "run_times": ["r²SCAN+rVV10 single point in our DFT code (48 atoms): 18 s on 4 vCPUs (AMD EPYC).", "r²SCAN+rVV10 rough relaxations of the search, up to eight in turn, in our DFT code, 22 runs (48 atoms): 76 to 1,339 s each on 4 vCPUs (AMD EPYC 9755).", "relaxations with a learned potential, and not DFT (48 atoms): 6 s on one shared H100.", "relaxations with the learned potential PET-MAD, and not DFT (48 atoms): 62 s on 16 vCPUs (Intel Xeon).", "r²SCAN+rVV10 single point in our DFT code, 7 runs (108 atoms): 36 to 151 s each on 16 vCPUs (AMD EPYC, AMD EPYC 9755, Intel Xeon 6975P-C).", "r²SCAN+rVV10 relaxation in our DFT code, 12 runs (108 atoms): 93 to 552 s each on 16 vCPUs (AMD EPYC 9755, Intel Xeon 6975P-C, Intel Xeon Platinum 8488C).", "HSE06 single point in our DFT code (108 atoms): 14 s on one H200.", "HSE06 relaxation in our DFT code, 17 runs (108 atoms): 14 to 27 s each on one H100.", "HSE06 search for a lower electronic state in our DFT code, 7 runs (108 atoms): 41 to 85 s each on one H100.", "r²SCAN+rVV10 search for a lower electronic state in our DFT code, 7 runs (108 atoms): 453 to 775 s each on 16 vCPUs (AMD EPYC 9755, Intel Xeon 6975P-C).", "screened hybrid single point in our DFT code (108 atoms): 24 s on one H100.", "screened hybrid single point with a search for a lower electronic state in our DFT code, 5 runs (108 atoms): 44 to 124 s each on one H100.", "rev-vdW-DF2 single point in our DFT code (108 atoms): 27 s on 16 vCPUs (AMD EPYC).", "rev-vdW-DF2 relaxation with a search for a lower electronic state in our DFT code, 5 runs (108 atoms): 94 to 322 s each on 16 vCPUs (AMD EPYC 9755, Intel Xeon 6975P-C).", "r²SCAN+rVV10 spin–orbit single point in our DFT code (108 atoms): 14 s on one H100.", "r²SCAN+rVV10 spin–orbit single point with a search for a lower electronic state in our DFT code, 5 runs (108 atoms): 22 to 50 s each on one H100."]}